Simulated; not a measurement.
{"formula": "LaY3Co8", "space_group": "R3m", "property": "magnetic ground state among collinear orders", "method": {"name": "r²SCAN", "program": "dft", "known_error": "On metals of V to Ni other than oxides and halides in our tests, it told rightly whether a magnet has a net moment or is an antiferromagnet in 82 of 96, made strong magnets' net moments 14% too large on average, and gave moments to 13 of 22 that have no magnetic order. Its competing phases and elements may have used any of our builds. Put on one zero, their energies agreed within 0.13 meV per atom in nine of ten, but about one magnetic run in fifty ended in another state."}, "notes": ["The moments are spins alone, and a site's is that within a sphere whose radius is about 0.4 of its atom's shortest bond.", "A label such as Y1 counts that element's sites, in the structure's order.", "Moments that are too large can reverse the polarisation's sign, as they do in iron.", "r²SCAN puts the magnetic metals Cr, Fe and Co too low in energy beside many of their compounds, so one that has been made can seem unstable, most of all where that element is among its competing phases.", "In our tests r²SCAN made most magnetic metals' net moments too large, a few by over half. A weak moment can be several times too large, and even a large one may not be real."], "caution": "Some of these results are doubtful; see the notes after them.", "values": {"magnetic_order": "ferromagnetic", "kind_of_order_is_decided_in_this_method": true, "net_moment_μB_per_formula_unit": 8.09, "magnetisation_T": 0.5, "site_moments_μB": {"La": -0.31, "Y1": -0.29, "Y2": -0.27, "Y3": -0.32, "Co1": 1.43, "Co2": 1.75, "Co3": 1.41, "Co4": 1.44}, "spin_polarisation_at_fermi_level_percent": -61, "list_of_orders": [{"order": "parallel spins", "energy_meV_per_magnetic_atom": 0}, {"order": "spins opposed in none of the Co2–Co4 pairs at 2.49 Å, none of the Co2–Co3 pairs at 2.49 Å, none of the Co1–Co4 pairs at 2.56 Å and all of the Co1–Co3 pairs at 2.56 Å", "energy_meV_per_magnetic_atom": 41}, {"order": "spins opposed in none of the Co2–Co4 pairs at 2.49 Å, none of the Co2–Co3 pairs at 2.49 Å, all of the Co1–Co4 pairs at 2.56 Å and none of the Co1–Co3 pairs at 2.56 Å", "energy_meV_per_magnetic_atom": 41}, {"order": "spins opposed in all of the Co2–Co4 pairs at 2.49 Å, none of the Co2–Co3 pairs at 2.49 Å, all of the Co1–Co4 pairs at 2.56 Å and none of the Co1–Co3 pairs at 2.56 Å", "energy_meV_per_magnetic_atom": 72}]}, "structure": {"cell": {"a": 5.18, "c": 24.415}, "sites": [["La", "3a", 0, 0, 0], ["Y", "3a", 0, 0, 0.1276], ["Y", "3a", 0, 0, 0.5037], ["Y", "3a", 0, 0, 0.6306], ["Co", "3a", 0, 0, 0.3156], ["Co", "3a", 0, 0, 0.8157], ["Co", "9b", 0.1635, 0.8365, 0.4017], ["Co", "9b", 0.1707, 0.8293, 0.896]], "relaxed_in": "r²SCAN", "starting_structure": "a calculated one from the Alexandria database"}, "ground_state": {"method": "r²SCAN", "program": "dft", "energy_above_hull_meV_per_atom": 97}, "notes_on_the_results": {"notes": ["By their coarse meshes of k-points, the list's energies can be several meV off.", "The polarisation is averaged over about 0.1 eV, and is negative since it favours the minority spin.", "The opposed moments on La and Y are too small to count in the order's name, and over 0.5 μB they would make it ferrimagnetic.", "This is the lowest state found from 20 collinear starts. The list's distances and energies, per Co, are from rougher runs with fewer k-points, on the structure relaxed from parallel spins. With the two compared states relaxed and with the full k-points, the best other state of short period (spins opposed in none of the Co2–Co4 pairs at 2.49 Å, all of Co2–Co3 at 2.49 Å, none of Co1–Co4 at 2.56 Å and all of Co1–Co3 at 2.56 Å) lies 18.7 meV per Co higher. An order that turns over less often, as with two layers up and two down, or unevenly, as with one spin in four, lies closer to parallel spins, at +10.3 meV per Co with the full k-points, but isn't counted as the best other state. The list leaves out further states, from +64 up.", "The best other state, which lay at +66 meV per Co in the rougher runs, has relaxed into a structure that differs from the ground state's by a strain of up to 6.2% and shifts of up to 0.14 Å. A start with parallel spins that is relaxed from there reaches no clearly lower form."]}}